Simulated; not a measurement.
{"formula": "AuCl", "space_group": "I4_1/amd", "property": "point defect", "of": {"defect": "S on Cl's site"}, "method": {"name": "HSE06 supercell at one k-point, with the atoms held where r²SCAN+rVV10 left them after a search in PBEsol, and corrected for its size", "program": "VASP 6.6.1, with our DFT code for the band gap and the permittivities, and pydefect 0.10.1 for the correction"}, "notes": ["Charges from +1 to −1 were calculated, in a supercell of 48 atoms whose images lie 10.9 Å apart. There, at one mean-value k-point, away from Γ, VASP relaxed nine defect structures with PBEsol, and then, with r²SCAN+rVV10, the best at each charge that the defect held. A relaxation stops, often at its first step in the second functional, once it is predicted to gain under 4 meV more in the first or 8 meV in the second, and that gain is counted. One that runs out of steps may have up to 50 meV left. The size correction (after Kumagai and Oba) uses a static permittivity of 5.6 to 5.7 by axis.", "Only the nearest neighbours are listed, so longer bonds may be left out.", "The remaining notes are on the crystal's structure and ground state.", "In our tests on compounds of Rh, Ir, Pd, Pt or Au with oxygen or a halogen, the gap in r²SCAN+rVV10 was typically 30 to 50% narrower than HSE06's, which may itself be too wide.", "With spin–orbit coupling a gap in r²SCAN+rVV10 is usually too narrow, so it needn't be nearer the real one than the gap without."], "values": {"host_band_gap_eV": 2.15, "stable_charges": [0, -1], "transition_levels": [{"charges": "0/-1", "above_valence_band_eV": 1.07, "below_conduction_band_eV": 1.08}]}, "structure": {"origin_choice": 2, "cell": {"a": 6.723, "c": 8.588}, "sites": [["Au", "8c", 0, 0, 0], ["Cl", "8e", 0, 0.25, 0.1844]], "relaxed_in": "r²SCAN+rVV10", "starting_structure": "a calculated one from the Materials Project"}, "ground_state": {"method": "r²SCAN+rVV10", "program": "our DFT code", "energy_above_hull_meV_per_atom": 9, "magnetic_order": "none"}, "notes_on_the_results": {"notes": ["VASP then ran HSE06 on two of the defect's structures and on the perfect cell, with the atoms held. Those are the states that were stable in r²SCAN or might become so, and the hybrid hasn't tested any other charge. The valence-band top is the perfect cell's highest level, moved by r²SCAN's step from its k-point to the true top, and the gap of 2.1 eV is HSE06's by our DFT code. These values leave out spin–orbit coupling, which narrows the ground state's gap by 0.36 eV.", "As the Fermi level rises through the gap, the defect's charge goes from 0 to −1. (0/−1) lies 1.07 eV above the valence-band top and 1.08 eV below the conduction-band bottom. No positive state was found to be stable in the gap.", "Counting from the valence-band top, the study from r²SCAN+rVV10's energies, in the same gap, has (0/−1) at 1.07 eV.", "At a charge of −1, it has 2 Au at 2.27 Å, where Cl had 2 Au at 2.31 Å. At a charge of 0, with one unpaired electron and 66% of the atoms' spin on one S, it has 2 Au at 2.24 Å, where Cl had 2 Au at 2.31 Å."], "on_the_method": {"known_error": "Only two deep acceptors' levels were checked, which were 0.06 and 0.13 eV deeper than measured."}}, "run_times": {"this_property": ["Our DFT code, r²SCAN single point, 2 runs (8 atoms): 6 s (75 k-points) and 8 s (192 k-points) on 4 vCPUs (AMD EPYC).", "Our DFT code, r²SCAN single point with band energies, 2 runs (8 atoms, 75 k-points): 6 s (bands at 3 k-points) and 9 s (bands at 59 k-points) on 4 vCPUs (AMD EPYC).", "Our DFT code, HSE06 single point with band energies (8 atoms, 75 k-points, bands at 1 k-point): 33 s on 16 vCPUs (AMD EPYC).", "Our DFT code, r²SCAN single point with band energies (8 atoms, 5×5×5 k-mesh, bands at 4 k-points): 6 s on 4 vCPUs (AMD EPYC).", "Our DFT code, r²SCAN DFPT Γ-point phonons, permittivity and Born charges with their ground state (8 atoms, 72 k-points, 6×6×6 k-mesh for the density and further k-points of its own for the field's response): 42 s on 16 vCPUs (AMD EPYC).", "pydefect, finite-size charge corrections, 10 runs: 2 to 3 s each on 4 vCPUs, summing to 21 s.", "Its runs, timed or not, include those on the perfect crystal, and the semilocal search for the defect's structures."]}}